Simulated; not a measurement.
{"formula": "YVO3", "space_group": "Pnma", "property": "shifts of the vibrations at Γ with pressure", "method": {"name": "harmonic modes at Γ, from force constants by displacements in r²SCAN+U, in cells with 2% less and more volume, with the shape and atoms relaxed, in the same magnetic order", "program": "The DFT code, with our own scripts for the modes and their slopes", "known_error": "We haven't tested a magnet's slopes against measurement, but in 14 insulators without moments, half of 62 measured slopes, all under 10 cm⁻¹ per GPa, were met within 0.4."}, "notes": ["A Grüneisen parameter is −d ln ν/d ln V, and a slope is that times the frequency over the bulk modulus, both at zero pressure and 0 K.", "In our tests, two codes' Grüneisen parameters differed by up to 0.15 for lines above 170 cm⁻¹, and mostly by up to 0.4 for those from 90 to 150, and none under 90 was compared. For a line near 90 cm⁻¹ that pressure softens fast, they were −5.9 and −4.4.", "Polar modes are taken at their transverse frequencies.", "The remaining notes are on the crystal's structure and ground state.", "In our tests on oxides, the gap in r²SCAN with a U missed measured ones by 0.5 eV on average, and was about as often too wide as too narrow.", "r²SCAN+U can choose the wrong magnetic order, or give one to a crystal that really has none."], "values": {"highest_mode_slope_cm-1_per_GPa": 5.1, "highest_mode_gruneisen_parameter": 1.53, "least_gruneisen_parameter_of_modes_from_50_cm-1": 0.67, "modes": [{"frequency_cm-1": 117, "symmetry": "Au", "allowed_in": "neither Raman nor infrared", "gruneisen_parameter": 2.1, "slope_cm-1_per_GPa": 1.2, "kinetic_energy_and_motion": "Y 80%"}, {"frequency_cm-1": 137, "symmetry": "B3u", "allowed_in": "infrared", "gruneisen_parameter": 1.7, "slope_cm-1_per_GPa": 1.1, "kinetic_energy_and_motion": "Y 72%, V 21%"}, {"frequency_cm-1": 146, "symmetry": "B2g", "allowed_in": "Raman", "gruneisen_parameter": 1.3, "slope_cm-1_per_GPa": 1.0, "kinetic_energy_and_motion": "Y 95%"}, {"frequency_cm-1": 153, "symmetry": "Ag", "allowed_in": "Raman", "gruneisen_parameter": 1.3, "slope_cm-1_per_GPa": 1.0, "kinetic_energy_and_motion": "Y 95%"}, {"frequency_cm-1": 155, "symmetry": "B1u", "allowed_in": "infrared", "gruneisen_parameter": 1.6, "slope_cm-1_per_GPa": 1.2, "kinetic_energy_and_motion": "Y 73%, V 20%"}, {"frequency_cm-1": 161, "symmetry": "B3g", "allowed_in": "Raman", "gruneisen_parameter": 2.9, "slope_cm-1_per_GPa": 2.4, "kinetic_energy_and_motion": "Y 92%"}, {"frequency_cm-1": 175, "symmetry": "B2u", "allowed_in": "infrared", "gruneisen_parameter": 3.21, "slope_cm-1_per_GPa": 2.9, "kinetic_energy_and_motion": "O 50%, Y 28%, V 21%"}, {"frequency_cm-1": 176, "symmetry": "Ag", "allowed_in": "Raman", "gruneisen_parameter": 2.16, "slope_cm-1_per_GPa": 1.9, "kinetic_energy_and_motion": "Y 80%, O 20%"}, {"frequency_cm-1": 183, "symmetry": "B1g", "allowed_in": "Raman", "gruneisen_parameter": 2.12, "slope_cm-1_per_GPa": 2.0, "kinetic_energy_and_motion": "Y 73%, O 27%"}, {"frequency_cm-1": 186, "symmetry": "Au", "allowed_in": "neither Raman nor infrared", "gruneisen_parameter": 1.64, "slope_cm-1_per_GPa": 1.6, "kinetic_energy_and_motion": "V 45%, O 40%"}, {"frequency_cm-1": 199, "symmetry": "B2u", "allowed_in": "infrared", "gruneisen_parameter": 1.04, "slope_cm-1_per_GPa": 1.1, "kinetic_energy_and_motion": "V 67%, Y 18%"}, {"frequency_cm-1": 206, "symmetry": "B1u", "allowed_in": "infrared", "gruneisen_parameter": 2.19, "slope_cm-1_per_GPa": 2.3, "kinetic_energy_and_motion": "Y 44%, O 34%, V 22%"}, {"frequency_cm-1": 218, "symmetry": "B2g", "allowed_in": "Raman", "gruneisen_parameter": 1.4, "slope_cm-1_per_GPa": 1.6, "kinetic_energy_and_motion": "Y 94%"}, {"frequency_cm-1": 231, "symmetry": "B3u", "allowed_in": "infrared", "gruneisen_parameter": 1.78, "slope_cm-1_per_GPa": 2.1, "kinetic_energy_and_motion": "Y 47%, V 36%, O 17%"}, {"frequency_cm-1": 234, "symmetry": "Au", "allowed_in": "neither Raman nor infrared", "gruneisen_parameter": 0.67, "slope_cm-1_per_GPa": 0.8, "kinetic_energy_and_motion": "V 86%"}, {"frequency_cm-1": 268, "symmetry": "B1g", "allowed_in": "Raman", "gruneisen_parameter": 1.47, "slope_cm-1_per_GPa": 2.0, "kinetic_energy_and_motion": "O 85%"}, {"frequency_cm-1": 270, "symmetry": "Au", "allowed_in": "neither Raman nor infrared", "gruneisen_parameter": 1.38, "slope_cm-1_per_GPa": 1.9, "kinetic_energy_and_motion": "O 66%, V 34%"}, {"frequency_cm-1": 282, "symmetry": "B3u", "allowed_in": "infrared", "gruneisen_parameter": 1.85, "slope_cm-1_per_GPa": 2.6, "kinetic_energy_and_motion": "V 63%, O 35%"}, {"frequency_cm-1": 286, "symmetry": "Ag", "allowed_in": "Raman", "gruneisen_parameter": 1.4, "slope_cm-1_per_GPa": 2.0, "kinetic_energy_and_motion": "O 81%, Y 19%"}, {"frequency_cm-1": 314, "symmetry": "B1u", "allowed_in": "infrared", "gruneisen_parameter": 2.0, "slope_cm-1_per_GPa": 3.2, "kinetic_energy_and_motion": "V 79%"}, {"frequency_cm-1": 318, "symmetry": "B2g", "allowed_in": "Raman", "gruneisen_parameter": 1.06, "slope_cm-1_per_GPa": 1.7, "kinetic_energy_and_motion": "O 93%"}, {"frequency_cm-1": 325, "symmetry": "B3g", "allowed_in": "Raman", "gruneisen_parameter": 0.84, "slope_cm-1_per_GPa": 1.4, "kinetic_energy_and_motion": "O 92%"}, {"frequency_cm-1": 327, "symmetry": "B2u", "allowed_in": "infrared", "gruneisen_parameter": 1.61, "slope_cm-1_per_GPa": 2.7, "kinetic_energy_and_motion": "V 70%, O 30%"}, {"frequency_cm-1": 331, "symmetry": "B1u", "allowed_in": "infrared", "gruneisen_parameter": 0.78, "slope_cm-1_per_GPa": 1.3, "kinetic_energy_and_motion": "O 64%, V 29%"}, {"frequency_cm-1": 331, "symmetry": "B3u", "allowed_in": "infrared", "gruneisen_parameter": 1.21, "slope_cm-1_per_GPa": 2.0, "kinetic_energy_and_motion": "O 59%, V 23%, Y 18%"}, {"frequency_cm-1": 340, "symmetry": "B2u", "allowed_in": "infrared", "gruneisen_parameter": 0.78, "slope_cm-1_per_GPa": 1.4, "kinetic_energy_and_motion": "V 76%, O 20%"}, {"frequency_cm-1": 341, "symmetry": "Ag", "allowed_in": "Raman", "gruneisen_parameter": 0.87, "slope_cm-1_per_GPa": 1.5, "kinetic_energy_and_motion": "O 99%"}, {"frequency_cm-1": 353, "symmetry": "Au", "allowed_in": "neither Raman nor infrared", "gruneisen_parameter": 1.47, "slope_cm-1_per_GPa": 2.6, "kinetic_energy_and_motion": "V 86%"}, {"frequency_cm-1": 363, "symmetry": "B2g", "allowed_in": "Raman", "gruneisen_parameter": 1.1, "slope_cm-1_per_GPa": 2.0, "kinetic_energy_and_motion": "O 97%"}, {"frequency_cm-1": 367, "symmetry": "B3u", "allowed_in": "infrared", "gruneisen_parameter": 1.15, "slope_cm-1_per_GPa": 2.1, "kinetic_energy_and_motion": "O 64%, V 27%"}, {"frequency_cm-1": 368, "symmetry": "B1u", "allowed_in": "infrared", "gruneisen_parameter": 0.71, "slope_cm-1_per_GPa": 1.3, "kinetic_energy_and_motion": "O 59%, V 27%"}, {"frequency_cm-1": 389, "symmetry": "B1g", "allowed_in": "Raman", "gruneisen_parameter": 1.61, "slope_cm-1_per_GPa": 3.2, "kinetic_energy_and_motion": "O 91%"}, {"frequency_cm-1": 421, "symmetry": "B3u", "allowed_in": "infrared", "gruneisen_parameter": 1.56, "slope_cm-1_per_GPa": 3.3, "kinetic_energy_and_motion": "O 58%, V 41%"}, {"frequency_cm-1": 422, "symmetry": "Au", "allowed_in": "neither Raman nor infrared", "gruneisen_parameter": 1.32, "slope_cm-1_per_GPa": 2.8, "kinetic_energy_and_motion": "O 78%, V 19%"}, {"frequency_cm-1": 424, "symmetry": "Ag", "allowed_in": "Raman", "gruneisen_parameter": 1.41, "slope_cm-1_per_GPa": 3.0, "kinetic_energy_and_motion": "O 96%"}, {"frequency_cm-1": 427, "symmetry": "B1u", "allowed_in": "infrared", "gruneisen_parameter": 1.78, "slope_cm-1_per_GPa": 3.8, "kinetic_energy_and_motion": "V 60%, O 37%; stretches V–O"}, {"frequency_cm-1": 438, "symmetry": "B2u", "allowed_in": "infrared", "gruneisen_parameter": 1.68, "slope_cm-1_per_GPa": 3.7, "kinetic_energy_and_motion": "O 76%, V 22%"}, {"frequency_cm-1": 452, "symmetry": "B1u", "allowed_in": "infrared", "gruneisen_parameter": 1.13, "slope_cm-1_per_GPa": 2.6, "kinetic_energy_and_motion": "O 73%, V 25%; stretches V–O"}, {"frequency_cm-1": 456, "symmetry": "B3u", "allowed_in": "infrared", "gruneisen_parameter": 1.15, "slope_cm-1_per_GPa": 2.7, "kinetic_energy_and_motion": "O 65%, V 31%; stretches V–O"}, {"frequency_cm-1": 462, "symmetry": "B3g", "allowed_in": "Raman", "gruneisen_parameter": 1.23, "slope_cm-1_per_GPa": 2.9, "kinetic_energy_and_motion": "O 99%"}, {"frequency_cm-1": 492, "symmetry": "B2u", "allowed_in": "infrared", "gruneisen_parameter": 2.24, "slope_cm-1_per_GPa": 5.6, "kinetic_energy_and_motion": "O 90%; stretches V–O"}, {"frequency_cm-1": 492, "symmetry": "Ag", "allowed_in": "Raman", "gruneisen_parameter": 1.22, "slope_cm-1_per_GPa": 3.0, "kinetic_energy_and_motion": "O 100%"}, {"frequency_cm-1": 496, "symmetry": "B2g", "allowed_in": "Raman", "gruneisen_parameter": 1.16, "slope_cm-1_per_GPa": 2.9, "kinetic_energy_and_motion": "O 99%"}, {"frequency_cm-1": 515, "symmetry": "Au", "allowed_in": "neither Raman nor infrared", "gruneisen_parameter": 2.17, "slope_cm-1_per_GPa": 5.7, "kinetic_energy_and_motion": "O 87%; stretches V–O"}, {"frequency_cm-1": 522, "symmetry": "B3g", "allowed_in": "Raman", "gruneisen_parameter": 2.11, "slope_cm-1_per_GPa": 5.6, "kinetic_energy_and_motion": "O 100%; stretches V–O"}, {"frequency_cm-1": 524, "symmetry": "Au", "allowed_in": "neither Raman nor infrared", "gruneisen_parameter": 2.22, "slope_cm-1_per_GPa": 5.9, "kinetic_energy_and_motion": "O 92%; stretches V–O"}, {"frequency_cm-1": 526, "symmetry": "B1u", "allowed_in": "infrared", "gruneisen_parameter": 1.14, "slope_cm-1_per_GPa": 3.0, "kinetic_energy_and_motion": "O 98%"}, {"frequency_cm-1": 526, "symmetry": "B1g", "allowed_in": "Raman", "gruneisen_parameter": 1.84, "slope_cm-1_per_GPa": 4.9, "kinetic_energy_and_motion": "O 99%; stretches V–O"}, {"frequency_cm-1": 527, "symmetry": "B3u", "allowed_in": "infrared", "gruneisen_parameter": 1.77, "slope_cm-1_per_GPa": 4.7, "kinetic_energy_and_motion": "O 94%; stretches V–O"}, {"frequency_cm-1": 540, "symmetry": "B2g", "allowed_in": "Raman", "gruneisen_parameter": 1.02, "slope_cm-1_per_GPa": 2.8, "kinetic_energy_and_motion": "O 100%"}, {"frequency_cm-1": 542, "symmetry": "Ag", "allowed_in": "Raman", "gruneisen_parameter": 1.59, "slope_cm-1_per_GPa": 4.4, "kinetic_energy_and_motion": "O 100%; stretches V–O"}, {"frequency_cm-1": 544, "symmetry": "B2u", "allowed_in": "infrared", "gruneisen_parameter": 2.19, "slope_cm-1_per_GPa": 6.0, "kinetic_energy_and_motion": "O 94%; stretches V–O"}, {"frequency_cm-1": 550, "symmetry": "B1u", "allowed_in": "infrared", "gruneisen_parameter": 1.35, "slope_cm-1_per_GPa": 3.8, "kinetic_energy_and_motion": "O 88%; stretches V–O"}, {"frequency_cm-1": 566, "symmetry": "B3u", "allowed_in": "infrared", "gruneisen_parameter": 0.97, "slope_cm-1_per_GPa": 2.8, "kinetic_energy_and_motion": "O 76%, V 23%"}, {"frequency_cm-1": 633, "symmetry": "B2g", "allowed_in": "Raman", "gruneisen_parameter": 1.14, "slope_cm-1_per_GPa": 3.6, "kinetic_energy_and_motion": "O 100%; stretches V–O"}, {"frequency_cm-1": 661, "symmetry": "B3g", "allowed_in": "Raman", "gruneisen_parameter": 1.33, "slope_cm-1_per_GPa": 4.5, "kinetic_energy_and_motion": "O 100%; stretches V–O"}, {"frequency_cm-1": 663, "symmetry": "B1g", "allowed_in": "Raman", "gruneisen_parameter": 1.53, "slope_cm-1_per_GPa": 5.1, "kinetic_energy_and_motion": "O 97%; stretches V–O"}], "bulk_modulus_GPa": 197, "percent_change_of_axes_for_1_percent_of_volume": {"a": 0.27, "b": 0.36, "c": 0.37}}, "structure": {"cell": {"a": 5.683, "b": 7.534, "c": 5.273}, "sites": [["Y", "4c", 0.0711, 0.25, 0.4808], ["V", "4a", 0, 0, 0], ["O", "4c", 0.4559, 0.25, 0.6141], ["O", "8d", 0.189, 0.5567, 0.695]], "relaxed_in": "r²SCAN+U (U = 1 eV on V)", "starting_structure": "a measured one from the Crystallography Open Database"}, "ground_state": {"method": "r²SCAN+U", "program": "dft", "energy_above_hull_meV_per_atom": 0, "magnetic_order": "ferromagnetic"}, "notes_on_the_results": {"notes": ["A separate calculation of its harmonic spectrum, by frozen waves, found no imaginary mode at its own wavevectors."]}, "run_times": {"this_property": ["r²SCAN+U relaxation in a fixed cell, 6 runs (20 atoms, 180 k-points, spin-polarised): from 19 s (1 step) to 61 s (4 steps) on 16 vCPUs (AMD EPYC), summing to 4.0 min.", "r²SCAN+U finite-difference Γ-point phonons with their ground state, 3 runs (20 atoms, 96 k-points, spin-polarised): 11 to 12 min each on 16 vCPUs (AMD EPYC), summing to 35 min.", "Together these used 10 vCPU-hours."]}}